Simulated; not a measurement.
{"formula": "Ca3Ga3N5", "space_group": "P-1", "property": "Bader charges", "method": {"name": "r²SCAN, with Bader's analysis of the density", "program": "our DFT code", "known_error": "In our tests on over 100 crystals, our DFT code's and VASP's mean charges of an element differed by 0.01 e in the median, and by about 0.3 e at most, in perchlorates, where our DFT code's match a calculation with all the electrons."}, "notes": ["Sites are numbered by element in the order of the structure's list, and are given only where an element's atoms differ by 0.05 e or more.", "A Bader charge is not an oxidation state: in a salt it's usually smaller, and in an alloy it also counts how the atoms share the space.", "Our own script averages the atoms' charges, and gives any maximum of the density on a bond between two like atoms of a non-metal or metalloid to those atoms.", "The remaining notes are on the crystal's structure and ground state.", "The gap in r²SCAN is typically 20 to 30% too narrow, by our tests."], "structure": {"cell": {"a": 5.844, "b": 6.858, "c": 8.394, "alpha": 107.43, "beta": 105.77, "gamma": 95.23}, "sites": [["Ca", "2i", 0.155, 0.1401, 0.1964], ["Ca", "2i", 0.1644, 0.3661, 0.8812], ["Ca", "2i", 0.3173, 0.913, 0.6066], ["Ga", "2i", 0.2121, 0.4453, 0.565], ["Ga", "2i", 0.3633, 0.6331, 0.2844], ["Ga", "2i", 0.4054, 0.8124, 0.9692], ["N", "2i", 0.1042, 0.5669, 0.3822], ["N", "2i", 0.2154, 0.7307, 0.0977], ["N", "2i", 0.2576, 0.028, 0.8888], ["N", "2i", 0.3492, 0.1973, 0.5098], ["N", "2i", 0.4717, 0.6026, 0.7834]], "relaxed_in": "r²SCAN", "starting_structure": "a calculated one from the Materials Project"}, "values": {"mean_charges_e": {"Ca": 1.49, "Ga": 1.51, "N": -1.8}, "charges_of_unlike_sites_e": {"N1": -1.78, "N2": -1.78, "N3": -1.86, "N4": -1.8, "N5": -1.78}, "mean_basin_volumes_Å3": {"Ca": 12.8, "Ga": 9.8, "N": 16.8}}, "ground_state": {"method": "r²SCAN", "program": "our DFT code", "energy_above_hull_meV_per_atom": 35, "magnetic_order": "none"}, "run_times": {"this_property": ["Our DFT code, r²SCAN single point with Bader charges (22 atoms, 144 k-points): 19 s on 16 vCPUs (AMD EPYC)."]}}